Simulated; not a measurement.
{"formula": "Na(O2)4", "space_group": "R-3m", "property": "band gap", "method": {"name": "HSE06, without phonons or spin–orbit coupling", "program": "dft", "known_error": "In our tests HSE06 and r²SCAN disagreed on which magnets are half-metals, as on Co₂MnSi and Co₂FeSi, and we have no test of one spin's gap against measurement."}, "notes": ["HSE06 exaggerates a metal's splitting of the spins, and can make a half-metal of one that really has no such gap, or no moments.", "The calculation keeps the crystal's symmetry, so it could miss a gap that needs orbitals or charges to order, or atoms to pair.", "The remaining notes are on the crystal's structure and ground state.", "r²SCAN can give a metal moments that are too large, or that the real one lacks, and can choose the wrong order."], "caution": "The crystal's structure or ground state is in some doubt; see the notes after the results.", "structure": {"cell": {"a": 5.926, "c": 13.316}, "sites": [["Na", "3a", 0, 0, 0], ["O", "6c", 0, 0, 0.4548], ["O", "18h", 0.162, 0.838, 0.787]], "relaxed_in": "r²SCAN", "starting_structure": "a guess, made by putting other elements into another crystal's structure, and relaxing or resizing it with learned potentials"}, "values": {"band_gap_eV": 0.0, "gap_of_one_spin_eV": 3.88, "sizes_of_the_largest_moments_within_atomic_spheres_μB": {"O": 0.55}}, "ground_state": {"method": "r²SCAN", "program": "dft", "energy_above_hull_meV_per_atom": 19, "band_gap_eV": 0.0, "magnetic_order": "ferrimagnetic", "kind_of_order_is_decided_in_this_method": false}, "notes_on_the_results": {"notes": ["The bands touch, cross or nearly do, so any gap is under 0.05 eV.", "The band edges aren't followed once the gap has closed, so how far the bands overlap or have crossed is unknown.", "It is a half-metal in HSE06: the majority spin has a gap of 3.88 eV, with the Fermi level about 2.7 eV above the gap's lower edge.", "In r²SCAN it is a half-metal too.", "The remaining notes are on the crystal's structure and ground state.", "The crystal's relaxation began in space group C2 with 9 atoms in the primitive cell, and ended within 0.03 Å of the higher symmetry of space group R-3m.", "Learned potentials relaxed some other structures of this formula and put them higher, and DFT didn't calculate them, so one may still be lower.", "The magnetic order is undecided, since the lowest states are too close to rank with confidence.", "The crystal's O₂ or O₃ groups have unpaired electrons, which r²SCAN spreads into a band. The superoxides of K, Rb and Cs are really insulators (Kováčik et al., 2012, arXiv:1206.1423), and this crystal may well be one too."]}, "run_times": {"this_property": ["HSE06 single point with band energies (9 atoms, 5×5×5 k-mesh, bands at 8 k-points, spin-polarised): 84 s on 16 vCPUs (Intel Xeon)."]}}